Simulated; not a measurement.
{"formula": "Mn5Se8", "space_group": "P-3m1", "property": "band gap", "method": {"name": "HSE06, without phonons or spin–orbit coupling", "program": "dft", "known_error": "In our tests HSE06 and r²SCAN disagreed on which magnets are half-metals, as on Co₂MnSi and Co₂FeSi, and we have no test of one spin's gap against measurement."}, "notes": ["HSE06 exaggerates a metal's splitting of the spins, and can make a half-metal of one that really has no such gap, or no moments.", "The calculation keeps the crystal's symmetry, so it could miss a gap that needs orbitals or charges to order, or atoms to pair.", "The remaining notes are on the crystal's structure and ground state.", "Without a U, r²SCAN can turn an insulating sulfide or selenide with moments into a metal, as r²SCAN did GaV₄S₈ in our tests, though most such metals had no gap in HSE06 either.", "r²SCAN can give a metal moments that are too large, or that the real one lacks, and can choose the wrong order.", "r²SCAN's large moments on Mn made several metals' volumes over 5% too large in our tests."], "caution": "The crystal's structure or ground state is in some doubt; see the notes after the results.", "structure": {"cell": {"a": 7.319, "c": 6.078}, "sites": [["Mn", "1a", 0, 0, 0], ["Mn", "1b", 0, 0, 0.5], ["Mn", "3e", 0.5, 0, 0], ["Se", "2d", "1/3", "2/3", 0.2194], ["Se", "6i", 0.1648, 0.8352, 0.7591]], "relaxed_in": "r²SCAN", "starting_structure": "a calculated one, made by putting other elements into a structure from the Materials Project or the Crystallography Open Database and relaxing it with the learned potential PET-OMat"}, "values": {"band_gap_eV": 0.0, "gap_of_one_spin_eV": 1.52}, "ground_state": {"method": "r²SCAN", "program": "dft", "energy_above_hull_meV_per_atom": 25, "band_gap_eV": 0.0, "magnetic_order": "ferromagnetic"}, "notes_on_the_results": {"notes": ["It is a half-metal in HSE06: the minority spin has a gap of 1.52 eV, with the Fermi level about 0.7 eV above the gap's lower edge.", "In r²SCAN it is a half-metal too.", "The remaining notes are on the crystal's structure and ground state.", "Another structure of this formula, one built by analogy with a form of V₅Se₈, in space group C2/m, lies 7 meV per atom below the crystal.", "The Mn ions lie on a symmetry axis and, by a rough count from the net moment, may have their d level partly filled, and no run started from a Jahn–Teller distortion that alternates from ion to ion. So r²SCAN could have missed a gap that needs such a distortion, or an order of the orbitals or charges."]}, "run_times": {"this_property": ["HSE06 single point with band energies (13 atoms, 80 k-points, bands at 9 k-points, spin-polarised): 2.4 min on 16 vCPUs (AMD EPYC).", "HSE06 single point with band energies (13 atoms, 80 k-points, bands at 9 k-points, spin-polarised): 98 s on 32 vCPUs (AMD EPYC).", "PBEsol+U single point, 2 runs (13 atoms, 9 k-points, spin-polarised): 4 to 7 s each on 4 vCPUs.", "PBEsol+U search for the lowest filling of the orbitals (13 atoms, 9 k-points, spin-polarised, light settings): 39 s on 4 vCPUs (AMD EPYC 7R43).", "Together these used 93 vCPU-minutes."]}}